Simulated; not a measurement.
{"formula": "Sr2AlTaO6", "space_group": "P4/mmm", "property": "spin–orbit splittings at the band edges", "method": {"name": "r²SCAN with spin–orbit coupling", "program": "dft", "known_error": "In our tests on 11 semiconductors with no atom heavier than tellurium, r²SCAN's split-off energies were typically 5% under the measured ones (in Carrier and Wei, arXiv:cond-mat/0403409), while its gaps are usually too narrow, and its spin splittings have had only one test against measurement (Sakano et al., arXiv:1205.3005)."}, "notes": ["The bands, and so the gap, were made self-consistent with spin–orbit coupling, with no atom moved.", "The crystal has an inversion, which with time reversal keeps every level twofold, so no band's spins are split.", "The remaining notes are on the crystal's structure and ground state.", "The gap in r²SCAN is typically 20 to 30% too narrow, by our tests."], "structure": {"cell": {"a": 3.927, "c": 7.808}, "sites": [["Sr", "2g", 0, 0, 0.2163], ["Al", "1c", 0.5, 0.5, 0], ["Ta", "1d", 0.5, 0.5, 0.5], ["O", "2e", 0, 0.5, 0.5], ["O", "2f", 0, 0.5, 0], ["O", "2h", 0.5, 0.5, 0.2493]], "relaxed_in": "r²SCAN", "starting_structure": "a calculated one from the Alexandria database"}, "values": {"r²SCAN_gap_without_the_coupling_eV": 1.49, "r²SCAN_gap_with_the_coupling_eV": 1.48, "valence_top_at": "M", "conduction_bottom_at": "Γ", "valence_spin_splitting_meV": 0, "valence_spin_splitting_coefficient_α_eV_Å": 0, "conduction_spin_splitting_meV": 0, "conduction_spin_splitting_coefficient_α_eV_Å": 0}, "ground_state": {"method": "r²SCAN", "program": "dft", "energy_above_hull_meV_per_atom": 59, "magnetic_order": "none"}, "notes_on_the_results": {"notes": ["Without the coupling, neither edge is a threefold level that lies clear of the other bands, so no split-off energy is given.", "The remaining notes are on the crystal's structure and ground state.", "The crystal lies 59 meV per atom above another structure of this formula, one from the Materials Project in space group Fm-3m."]}, "run_times": {"this_property": ["r²SCAN+SOC single point with band energies (10 atoms, 64 k-points, with a search for the band edges over many further k-points): 8 s on 16 vCPUs (AMD EPYC)."]}}